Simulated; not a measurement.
{"fragment": "CH3C", "formula": "C2H3", "face": "RhAl(110)", "about": "Part of a network of reactions for the thermal atomic layer deposition of RhAl on itself. The slab was cut from the crystal at rev-vdW-DF2's lattice (a = 2.990 Å), and is 6.4 Å thick, with its lowest 50% of atoms held and Al and Rh outermost. In rev-vdW-DF2 it had the lowest surface energy of 8 endings of 5 low-index faces that aren't polar, each in its smallest cell, at chemical potentials midway between those of the film's equilibria with its two neighbouring solids. In rev-vdW-DF2's tests of this slab with Cl, CO and an adatom, a finer k-mesh than the energies' moved an energy of adsorption by up to 0.04 eV (2.3%), a wider cell (where the site was the same) by 0.009 eV (0.5%), and more held layers by 0.06 eV (3.7%), where the percentages are of those energies' mean size.", "method": "Plane-wave PAW DFT. rev-vdW-DF2 made the structures and vibrations, from starts that learned potentials proposed, and r²SCAN+rVV10, optB88-vdW and RPBE are single points on those structures. optB88-vdW is close kin to rev-vdW-DF2, so their agreement shows little, and RPBE has no dispersion, so it binds large fragments too weakly. A star marks what is adsorbed. Each fragment is alone in its cell on a clean face, where a film that grows is crowded and rough. Energies are electronic, with no zero-point energy unless they say so. The slab is Al32Rh32, with its lowest 32 atoms held, in a cell of 1.01 nm² by 22.5 Å, with a dipole correction. Its k-mesh is 2×2 shifted for structures and 3×3 for energies, which are extrapolated from a Gaussian smearing of 0.2 eV. Each energy had a search for lower electronic states. rev-vdW-DF2's also tested for a magnet, and the other methods have spin only where it found one. Free molecules and solids were relaxed in rev-vdW-DF2 too, in cells and meshes of their own, and each method has one cutoff for them and the slab. Atoms count as bonded within 1.22 times the sum of their covalent radii plus 0.1 Å, and hollows of different stacking aren't told apart. Wavenumbers are with the slab held still, so by the reduced mass the stretch of a bond to one of its atoms is too low, by up to about half where that atom is much the lighter.", "search": "The learned potential PET-MAD relaxed 40 starts, which were made by docking it at random sites. It then tried 16 changes to the lowest. Another learned potential relaxed 96 more starts. DFT relaxed 3 of the proposed structures.", "known_errors": ["Against 9 binding energies of H, O and small molecules on Ru, Rh and Ir, derived from measurements, the mean absolute error was 0.33 eV (29% of the mean size) in rev-vdW-DF2, 0.49 (43%) in r²SCAN+rVV10, 0.33 (29%) in optB88-vdW and 0.29 (25%) in RPBE. In rev-vdW-DF2, all of them were too strong. RPBE's error is mostly that of NH₃ and two alkanes, which it binds too weakly or not at all. In rev-vdW-DF2, 7 differences between them of over 0.2 eV (0.61 on average) were 25% off, and 100% had the right sign. So rev-vdW-DF2 missed our pass mark (0.2 eV and 25%, with differences under 50% off and 85% right in sign). Trends between faces are barely tested. No measured case had a halogen, a precursor or a large ligand, or was on Mo or a compound.", "A random 75 early fragments were searched again, about three times as hard and from another seed. In rev-vdW-DF2 that found a state over 0.1 eV lower (3% of a mean formation energy) in 6 of them, by at most 0.8 eV. The larger ones among them had had about 50 to 65 starts on PET-MAD, where later ones have 112."], "formation_energy_eV": {"reaction": "2 CH4(g) → CH3C* + 2.5 H2(g)", "rev-vdW-DF2": 2.18, "r²SCAN+rVV10": 2.37, "optB88-vdW": 2.24, "RPBE": 2.78, "range": "0.60 eV, 25% of their mean size (0.19 eV without RPBE)", "signs": "agree"}, "in_rev-vdW-DF2": {"bonded": "C to 2 Rh", "bonds_to_the_slab_Å": {"C1–Rh(s)": [1.96, 1.96]}, "own_bonds_Å": {"C1–C2": 1.48, "C2–H3": 1.11, "C2–H4": 1.1, "C2–H5": 1.1}, "bader_charge_e": -0.37, "bader_charges_e": {"C1": -0.5, "C2": 0.02, "H3": 0.04, "H4": 0.04, "H5": 0.04}, "work_function_eV": {"clean": 5.05, "with_it": 4.57}, "d_band_centre_of_the_bonded_atoms_when_clean_eV": -1.61, "largest_move_of_a_slab_atom_Å": 0.17, "wavenumbers_cm-1": "51 64 154 235 398 437 886 959 1126 1314 1371 1396 2898 2958 2989", "poses_and_their_eV_above_it_on_the_structures_mesh": [["C to 2 Rh", 0.0], ["C to 2 Al and 2 Rh", 0.15]], "structure_Å": "C1 0.00 0.00 1.33; C2 -0.02 0.01 2.80; H3 -0.87 0.64 3.14; H4 -0.17 -1.00 3.22; H5 0.90 0.46 3.22; Rh(s) 0.79 1.14 -0.06; Rh(s) -0.82 -1.12 -0.06"}, "run_times": ["a search for a fragment's poses with the learned potential PET-MAD (69 atoms): 88 s on 16 vCPUs (AMD EPYC).", "relaxations with a learned potential, and not DFT (69 atoms): 11 s on one shared H100.", "rev-vdW-DF2 relaxation of a slab, 4 runs (64 to 69 atoms): 21 to 128 s each on 16 vCPUs (AMD EPYC, Intel Xeon).", "rev-vdW-DF2 single point on a slab, with a search for lower electronic states, 3 runs (64 to 69 atoms): 12 to 273 s each on 16 vCPUs (AMD EPYC, Intel Xeon).", "r²SCAN+rVV10 single point on a slab, with a search for lower electronic states, 2 runs (64 to 69 atoms): 55 to 80 s each on 16 vCPUs (AMD EPYC).", "optB88-vdW single point on a slab, with a search for lower electronic states, 2 runs (64 to 69 atoms): 19 to 41 s each on 16 vCPUs (AMD EPYC, Intel Xeon).", "RPBE single point on a slab, with a search for lower electronic states, 2 runs (64 to 69 atoms): 16 to 32 s each on 16 vCPUs (AMD EPYC).", "rev-vdW-DF2 force constants of an adsorbate by finite differences in the DFT code (69 atoms): 249 s on 16 vCPUs (AMD EPYC)."]}